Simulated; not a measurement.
{"formula": "Sr3Cr2O8", "space_group": "C2", "property": "effective masses", "method": {"name": "r²SCAN+U without spin–orbit coupling or phonons, as the bare bands' conductivity masses, averaged over each edge's carriers at 300 K", "program": "The DFT code and BoltzTraP2 26.3.1"}, "notes": ["A carrier's mass is the harmonic mean over directions.", "The distance to the next band is the least at one k-point, among the states within 0.1 eV of the edge.", "A density-of-states mass is that of one band with both spins which would hold as many carriers.", "The moments are held in their order, which a real crystal may have lost at 300 K. Another order, even of nearly the same energy, can halve or double a heavy mass.", "These masses can depend strongly on the U, and with the same U two codes differed by a quarter in one of our tests. Real carriers in such a crystal may hop as small polarons, which are left out.", "Coordinates of k are in the reciprocal axes of the conventional cell.", "The remaining notes are on the crystal's structure and ground state.", "r²SCAN+U can choose the wrong magnetic order, or give one to a crystal that really has none.", "With a U, an order of the d orbitals can distort a crystal far more than it really does."], "caution": "Some of these results are doubtful; see the notes after them.", "values": {"electron_mass_mₑ": 7.3, "electron_masses_by_direction_mₑ": {"at 2° from a": 4.6, "at 2° from the normal to the ab plane": 10, "along b": 11}, "electron_density_of_states_mass_mₑ": 9.1, "effective_density_of_conduction_states_at_300_K_per_cm3": 6.9e+20, "conduction_bottom_at": "near k = (0.39, 0.25, 0.36)", "distance_to_the_next_conduction_band_of_its_spin_eV": 0.0, "distance_to_the_conduction_bottom_of_the_other_spin_eV": 0.88, "hole_mass_mₑ": 5.0, "hole_masses_by_direction_mₑ": {"at 3° from a": 2.8, "along b": 5.7, "at 3° from the normal to the ab plane": 14}, "hole_density_of_states_mass_mₑ": 4.7, "effective_density_of_valence_states_at_300_K_per_cm3": 2.6e+20, "valence_top_at": "zone-boundary point k = (0.5, 0.5, 0)", "distance_to_the_next_valence_band_of_its_spin_eV": 0.12, "distance_to_the_valence_top_of_the_other_spin_eV": 2.29}, "structure": {"cell": {"a": 9.632, "b": 5.56, "c": 7.44, "beta": 115.4}, "sites": [["Sr", "2a", 0, 0, 0], ["Sr", "4c", 0.203, 0.9638, 0.6097], ["Cr", "4c", 0.0943, 0.4646, 0.783], ["O", "4c", 0.0129, 0.718, 0.2978], ["O", "4c", 0.0219, 0.2218, 0.3136], ["O", "4c", 0.175, 0.4201, 0.0302], ["O", "4c", 0.2312, 0.4673, 0.6955]], "relaxed_in": "r²SCAN+U (U = 1 eV on Cr)", "starting_structure": "a measured one from the Crystallography Open Database"}, "ground_state": {"method": "r²SCAN+U", "program": "dft", "energy_above_hull_meV_per_atom": 0, "magnetic_order": "ferromagnetic"}, "notes_on_the_results": {"notes": ["The gap of these bands, 0.50 eV, is well under HSE06's, 2.28, but HSE06 can overstate the gaps of such compounds, so either may be the nearer.", "The real crystal may be a metal, without these band edges.", "The remaining notes are on the crystal's structure and ground state.", "The crystal's relaxation began in space group R-3m with 13 atoms in the primitive cell, and didn't keep that symmetry.", "In our tests on oxides of tetravalent or pentavalent Cr, so narrow a gap in r²SCAN with a U was typically a quarter of HSE06's. So it may be several times too narrow, though the only one that we could set against measurement was too wide."], "on_the_method": {"known_error": "We have no test on magnets or on bands as narrow as its electrons' and holes', whose masses depend strongly on the functional and the U, and whose real carriers often hop as small polarons."}}, "run_times": {"this_property": ["r²SCAN+U single point with band energies, 6 runs (13 atoms, 240 k-points, spin-polarised): from 25 s (bands at 48 k-points) to 54 s (bands at 86 k-points) on 16 vCPUs (AMD EPYC), summing to 4.2 min.", "BoltzTraP2, band interpolation and Boltzmann transport (13 atoms, 4 bands, 378 irreducible k-points): 5 s on 4 vCPUs (AMD EPYC).", "Together these used 67 vCPU-minutes."]}}